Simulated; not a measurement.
{"formula": "K2Mn(SO4)2·2H2O", "space_group": "P-1", "property": "electronic permittivity and Born charges", "method": {"name": "HSE06 perturbation theory, with the ions held, on the structure from r²SCAN+U (U = 1.7 eV on Mn), in its magnetic order", "program": "dft", "known_error": "In our tests of HSE06 on 15 magnetic insulators, beside four in which it gave no value or didn't finish, the electronic permittivity was typically 6% from the measured one, and no crystal's mean error was much over 10%, except in two compounds of Eu, whose values were 20 and 51% too high, but no tested crystal was molecular or hydrogen-bonded."}, "notes": ["The indices and the reflectance, at normal incidence, hold well below the gap and above the vibrations, and the polarisability is by Clausius and Mossotti's relation. A single permittivity is a mean over directions, and the single index and the reflectance follow from the mean electronic permittivity. The principal indices are listed lowest first, and the birefringence is their spread.", "Tensors have x along a and y in the plane of a and b, and a Born tensor is that of the atom at its site's listed position, with a row for each direction of the field. An element's sites are numbered in the structure's order.", "The structure's stability wasn't tested in HSE06.", "The remaining notes are on the crystal's structure and ground state.", "In our tests on oxides of divalent Mn or Ni, the gap in r²SCAN with a U was mostly too narrow, by up to 1.8 eV.", "r²SCAN+U can choose the wrong magnetic order, or give one to a crystal that really has none."], "structure": {"cell": {"a": 6.543, "b": 7.312, "c": 10.693, "alpha": 72.76, "beta": 74.07, "gamma": 69.93}, "sites": [["K", "2i", 0.2102, 0.249, 0.0994], ["K", "2i", 0.2635, 0.733, 0.43], ["Mn", "2i", 0.2465, 0.0321, 0.7496], ["H", "2i", 0.1616, 0.4315, 0.7173], ["H", "2i", 0.2638, 0.6563, 0.8612], ["H", "2i", 0.3694, 0.6769, 0.7082], ["H", "2i", 0.3659, 0.3355, 0.7923], ["S", "2i", 0.2559, 0.7748, 0.075], ["S", "2i", 0.2679, 0.2274, 0.4138], ["O", "2i", 0.0746, 0.3693, 0.36], ["O", "2i", 0.1113, 0.8752, 0.1846], ["O", "2i", 0.142, 0.6585, 0.0417], ["O", "2i", 0.1903, 0.1068, 0.5468], ["O", "2i", 0.235, 0.7271, 0.7721], ["O", "2i", 0.2931, 0.3187, 0.729], ["O", "2i", 0.3087, 0.9327, 0.9558], ["O", "2i", 0.3929, 0.087, 0.323], ["O", "2i", 0.4165, 0.3324, 0.4255], ["O", "2i", 0.4646, 0.6446, 0.1184]], "relaxed_in": "r²SCAN+U (U = 1.7 eV on Mn)", "starting_structure": "a measured one from the Crystallography Open Database"}, "values": {"electronic_permittivity": 2.33, "refractive_index": 1.53, "principal_refractive_indices": [1.5, 1.534, 1.546], "birefringence": 0.046, "reflectance_below_the_gap": 0.044, "electronic_polarisability_Å3_per_formula_unit": 16.5, "electronic_permittivity_tensor": [[2.33, -0.05, -0.01], [-0.05, 2.29, 0.01], [-0.01, 0.01, 2.38]], "born_charges_e": [{"site": "K1", "mean": 1.21, "tensor": [[1.28, 0.09, -0.01], [0.1, 1.19, 0.05], [0, 0.05, 1.17]]}, {"site": "K2", "mean": 1.22, "tensor": [[1.3, 0.07, 0.01], [0.08, 1.2, 0.04], [0, 0.02, 1.16]]}, {"site": "Mn", "mean": 2.4, "tensor": [[2.16, -0.17, -0.19], [-0.38, 2.28, -0.06], [-0.17, 0.11, 2.76]]}, {"site": "H1", "mean": 0.59, "tensor": [[0.68, -0.25, 0.11], [-0.29, 0.63, -0.19], [0.13, -0.18, 0.45]]}, {"site": "H2", "mean": 0.56, "tensor": [[0.31, -0.02, 0.05], [-0.04, 0.47, 0.11], [0.02, 0.05, 0.91]]}, {"site": "H3", "mean": 0.64, "tensor": [[0.67, -0.12, -0.46], [-0.06, 0.44, 0.1], [-0.4, 0.16, 0.82]]}, {"site": "H4", "mean": 0.67, "tensor": [[1.07, 0.16, 0.45], [0.08, 0.33, -0.01], [0.41, 0.03, 0.62]]}, {"site": "S1", "mean": 3.45, "tensor": [[3.33, -0.44, -0.16], [-0.04, 3.39, 0.12], [0.06, -0.07, 3.63]]}, {"site": "S2", "mean": 3.45, "tensor": [[3.35, -0.26, -0.03], [-0.12, 3.35, 0.04], [-0.29, -0.16, 3.64]]}, {"site": "O1", "mean": -1.44, "tensor": [[-1.69, 0.65, -0.34], [0.63, -1.41, 0.29], [-0.3, 0.31, -1.22]]}, {"site": "O2", "mean": -1.55, "tensor": [[-1.36, 0.46, 0.45], [0.38, -1.51, -0.64], [0.39, -0.66, -1.78]]}, {"site": "O3", "mean": -1.41, "tensor": [[-1.56, -0.43, -0.17], [-0.52, -1.42, -0.2], [-0.24, -0.22, -1.25]]}, {"site": "O4", "mean": -1.55, "tensor": [[-1.1, -0.01, 0.18], [-0.01, -1.04, 0.36], [0.25, 0.45, -2.5]]}, {"site": "O5", "mean": -1.13, "tensor": [[-0.95, -0.03, 0.25], [-0.1, -1.14, -0.09], [0.22, -0.1, -1.31]]}, {"site": "O6", "mean": -1.14, "tensor": [[-1.34, -0.14, -0.22], [-0.05, -1.13, 0.13], [-0.2, 0.08, -0.94]]}, {"site": "O7", "mean": -1.51, "tensor": [[-1.05, -0.07, 0.16], [-0.11, -1.27, 0.49], [0.15, 0.58, -2.2]]}, {"site": "O8", "mean": -1.53, "tensor": [[-1.22, 0.34, 0.23], [0.3, -1.78, -0.63], [0.26, -0.67, -1.59]]}, {"site": "O9", "mean": -1.44, "tensor": [[-1.9, -0.42, 0.08], [-0.4, -1.28, -0.1], [0.19, -0.02, -1.15]]}, {"site": "O10", "mean": -1.5, "tensor": [[-2.0, 0.59, -0.41], [0.53, -1.3, 0.17], [-0.47, 0.24, -1.21]]}]}, "ground_state": {"method": "r²SCAN+U", "program": "dft", "energy_above_hull_meV_per_atom": 0, "magnetic_order": "antiferromagnetic"}, "run_times": {"this_property": ["HSE06 single point (38 atoms, 8 k-points, spin-polarised): 46 s on 16 vCPUs (AMD EPYC).", "HSE06 DFPT permittivity and Born charges with their ground state (38 atoms, 8 k-points, further k-points of its own for the field's response, spin-polarised): 12 min on 32 vCPUs (Intel Xeon).", "Together these used 6.3 vCPU-hours."]}}